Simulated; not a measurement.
{"formula": "Ho3PON4", "space_group": "I4/mcm", "property": "surface energy and band edges", "of": {"face": "(1 0 0)", "termination": "Ho, with 2 N at 1.16 Å beneath it as cut"}, "method": {"name": "r²SCAN on a slab", "program": "our DFT code", "known_error": "In our r²SCAN tests on ten faces, ionisation energies were 0.8 eV too low on average and up to 1.7 (MgO and ZnO), and seven faces' affinities 0.4 eV off on average and up to 1.2; the surface energy is untested."}, "notes": ["The band edges given are the crystal's own.", "The surface stress is rough: in our test on one face of a metal, it went from 0.8 to 1.9 N/m with the mesh and the thickness.", "The cut isn't flat, but goes round some atoms.", "The cut breaks 36.2 Ho–N (2.56 to 2.64 Å) and 6.0 Ho–O (2.33 Å) bonds per nm², besides 6.0 Ho–Ho (3.11 Å) contacts, for the two new faces together.", "The band edges leave out the 4f levels of Ho, which may really lie in the gap and set the ionisation energy or the affinity.", "The slab is bare and stoichiometric. A learned potential (PET-OMat) chose its cut and starting positions, from which r²SCAN relaxed it, with its middle held. A reconstruction may have been missed.", "The remaining notes are on the crystal's structure and ground state.", "Ho is calculated as trivalent, with its 4f electrons held in the core, so their moment and levels are left out. Its PAW file is pslibrary's, regenerated with an added f projector that was set by agreement with VASP.", "The gap in r²SCAN is usually too narrow, but the 4f levels that are left out, above all Pr's and Tb's, can really lie inside a wide gap, and make the real one narrower still."], "caution": "Some of these results are doubtful; see the notes after them.", "values": {"surface_energy_J_per_m2": 1.91, "ionisation_energy_eV": 1.38, "electron_affinity_eV": -0.67, "work_function_eV": 1.44, "gap_at_face_eV": 0.0, "tensile_surface_stress_averaged_over_directions_N_per_m": 1.7, "outer_atoms_move_out_from_slab_middle_A": {"Ho": -0.3}}, "structure": {"cell": {"a": 6.302, "c": 10.531}, "sites": [["Ho", "4a", 0, 0, 0.25], ["Ho", "8h", 0.1747, 0.6747, 0], ["P", "4b", 0, 0.5, 0.25], ["O", "4c", 0, 0, 0], ["N", "16l", 0.142, 0.642, 0.3495]], "relaxed_in": "r²SCAN", "starting_structure": "a calculated one from the Open Quantum Materials Database", "slab": {"atoms": 108, "thickness_A": 18.9, "surface_cell": {"a": 6.3, "b": 10.53, "gamma": 90.0}}}, "ground_state": {"method": "r²SCAN", "program": "our DFT code", "energy_above_hull_meV_per_atom": 0, "magnetic_order_without_4f_moments": "none"}, "notes_on_the_results": {"notes": ["Those differ slightly, which adds to the error of any difference between the runs, and can by itself fail a check.", "The ionisation energy lies outside the usual range, so it may be wrong.", "The face has states of its own at the Fermi level. Moments or a larger reconstruction could open a gap and lower the energy.", "A calculation of the band edges in HSE06 failed."]}, "run_times": {"this_property": ["The learned potential PET-OMat, first guess at the structure, which DFT may not use (18 atoms): 9 s on 4 vCPUs (Intel Xeon).", "The learned potential PET-OMat, screening and relaxations of candidate slabs, 3 runs (at most 128 atoms): from 94 s (1 face) to 6.1 min (12 faces) on 16 vCPUs (Intel Xeon), summing to 9.8 min.", "Our DFT code, r²SCAN relaxation in a fixed cell, 7 runs (cell with vacuum): from 26 s (72 atoms, 6 k-points, 7 steps) to 62 s (108 atoms, 24 k-points, 4 steps) on 16 vCPUs, summing to 4.5 min.", "Our DFT code, r²SCAN single point, 9 runs: from 9 s (18 atoms, 165 k-points) to 56 s (18 atoms, 1,134 k-points) on 16 vCPUs, summing to 4.2 min.", "Our DFT code, r²SCAN single point, 2 runs: 26 s (36 atoms, 30 k-points) and 26 s (18 atoms, 72 k-points) on 4 vCPUs (Intel Xeon).", "Our DFT code, r²SCAN single point with band energies, 2 runs (108 atoms, cell with vacuum): 49 s (6 k-points, bands at 17 k-points) and 67 s (9 k-points, bands at 16 k-points) on 16 vCPUs (AMD EPYC).", "Our DFT code, r²SCAN single point with band energies, 2 runs (18 atoms, bands at 1 k-point): 9 s (32 k-points) and 11 s (75 k-points) on 4 vCPUs (Intel Xeon).", "Our DFT code, HSE06 single point with band energies (18 atoms, 75 k-points, bands at 3 k-points): 1.9 min on 16 vCPUs (AMD EPYC).", "Our DFT code, HSE06 single point, unfinished, 2 runs (72 atoms, cell with vacuum): 5.0 h (4 k-points) and 5.0 h (8 k-points) on 16 vCPUs.", "Our DFT code, HSE06 single point (72 atoms, 4 k-points, cell with vacuum): 2.6 h on 16 vCPUs (Intel Xeon).", "Our DFT code, r²SCAN single point, 2 runs (cell with vacuum): 66 s (72 atoms, 8 k-points) and 4.8 min (108 atoms, 54 k-points) on 16 vCPUs.", "Our DFT code, r²SCAN single point with band energies (108 atoms, 54 k-points, bands at 14 k-points, cell with vacuum): 13 min on 16 vCPUs (Intel Xeon).", "Together these used 213 vCPU-hours.", "These runs were for 3 cuts of its faces together."]}}